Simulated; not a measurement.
{"stack_from_the_bottom_up": "C54 TiSi2(001) | 7 atomic planes of Ti-terminated TiN(111) | C54 TiSi2(001)", "subject": "The electrical resistance and the adhesion of a thin crystalline layer between two conductors, as at the floor of a via in a chip's wiring.", "series": ["Conductors on both sides of 7 atomic planes of Ti-terminated TiN(111) (what changes is the conductor, and with it the match of the lattices)", "Liners between two crystals of C54 TiSi2(001) (what changes is the liner, which is one sheet, a film of about 1 nm, or a few such films)"], "method": {"structure": "Plane-wave PAW r²SCAN in our DFT code, at 0 K, with a smooth cutoff centred on 510 eV and no spin–orbit coupling. The slab has 139 atoms and 57 Å², with vacuum beyond it and a dipole correction. Its crystals share one plane lattice, at which each bulk was relaxed along the normal. Each lead's outer planes keep that bulk's spacing, and the upper ones move as one block. The rest was relaxed with 12 k-points in the plane and 0.2 eV of Gaussian smearing, without spin.", "search": "The learned potentials PET-MAD-XS and PET-MAD proposed forms, in 360 relaxations and short anneals. Those varied each crystal's translation and twin, and the number of each lead's atoms at its face (by whole formula units), which come from or go to its bulk. 2 of 2 independent searches ended within 0.01 J/m² of PET-MAD's lowest. r²SCAN relaxed 4 forms, and the lowest that kept both leads' crystals whole is given. The faces, their terminations and orientation, and the repeat were chosen, and not searched. The interfaces were kept sharp, so mixing and reaction weren't tried.", "resistance": "Landauer transmission at zero bias between two semi-infinite perfect crystals, from plane-wave PAW DFT in our DFT code, in r²SCAN, PBEsol and LAK (the meta-GGA of Lebeda, Aschebrock and Kümmel), all on one structure. The junction's potential comes from a slab of 238 atoms, with about 15 Å or more of each crystal, k-points that span 38 Å or more, a Gaussian smearing of 0.1 eV and no search for lower electronic states. Each crystal's potential comes from a bulk run of its own. The plane waves fade out smoothly around 510 eV in r²SCAN, 480 eV in PBEsol and 570 eV in LAK. The conductance per area, G, is averaged over the electrons' energies at 300 K, with the atoms at rest, and is summed over 100 inequivalent k-points in r²SCAN, on a fixed mesh of 14×14. With G₁ and G₂ the perfect crystals' ballistic conductances, the specific resistance is 1/G − (1/G₁ + 1/G₂)/2, a formula that takes the arriving electrons' directions to be randomised. 1 fΩ m² is 10⁻¹⁵ Ω m².", "adhesion": "The work of adhesion parts two materials. A bare lead is left with a perfect, pure face, for which any atoms come from or go to its bulk, and a film stays on its other side. The stack has the same layers from both ends, so only its upper side was parted. Each half keeps the stack's plane lattice, and was shaken and relaxed by r²SCAN, with no search for reconstructions. The energies are single points with 28 k-points and 0.15 eV of smearing, extrapolated to none, each with a search for lower electronic states, which tries other magnetic orders in r²SCAN only. PBEsol and RPBE use r²SCAN's structures, scaled evenly to their own mean volume of the two leads."}, "checks_and_errors": {"resistance": "This method missed its lab check. On sharp joins of 27 pairs of elemental metals, the main method differed from the resistances measured in cold, mostly sputtered multilayers by a factor of 1.8 on average, with 16 too high, and several off by over threefold. A magnet counted by a quarter of the sum of its two spins' resistances. Without the 4 pairs that mix most in those samples the mean factor was 1.6. Where two pairs' measurements differ by over 75%, it ordered them rightly 83% of the time. Through a layer of h-BN it was many orders of magnitude under the one measurement, whose transferred sheet may not have been in clean contact. We found no usable measurement for a conducting liner, a residue or a compound's join. As a second code, SIESTA with TBtrans repeated 88 of our smaller junctions in PBEsol, on the same structures and by the same formula. Of those, 53 had a liner or residue, and 81 were drawn at random. It gave no result on 2 more. It hadn't finished 2 more. Our DFT code's whole resistance differed from SIESTA's by a median 1.9%, and by at most 17%.", "adhesion": "Works of adhesion missed our lab check, on 12 similar pairs, nearly all with Cu. Clean cells at 0 K differed from the measurements, most of which were made hot, by 99% of their size on average (10 too high).", "our_tests_of_these_stacks": "In 12 stacks, longer leads with refined k-points moved the resistance by under 4%, but by 9% through graphene. In eight, denser k-points moved the work by under 1%. Relaxing 4 Å more of each lead moved the work by up to 3%, and the resistance by up to 4% in six joins and by 5, 9 and 21% through three crystalline films. In 11 such stacks drawn at random, a search of twice the effort from another seed found a form over 0.01 J/m² lower once, by 0.08 J/m². The match matters more: Mo(001) | TiN(001) | Mo(001) had about three times the resistance and twice the adhesion with Mo[100] along TiN[110], atom for atom, as with their cube axes aligned, at 8:9 cells. ", "limits": "The film has no vacancies or grain boundaries, and its atoms are at rest, so it lacks a real film's own resistivity, and its resistance needn't rise with its thickness. A real liner is often amorphous, off its formula or oxidised. A small repeat has no widely spaced misfit dislocations, and fixes the crystals' orientation and strain."}, "layers_in_r²SCAN": {"lower TiSi2": {"crystal": "C54", "axes_of_its_indices_A": [4.8, 8.2, 8.5], "surface_cells": 3, "principal_strains_in_the_plane_percent": [-1.3, -1.4], "strain_along_the_normal_percent": 0.4}, "TiN": {"crystal": "rock salt", "surface_cells": 7, "principal_strains_in_the_plane_percent": [3.0, 2.6], "height_from_its_lowest_atom_to_its_highest_A": 7.29, "mean_and_largest_distance_of_an_atom_from_its_crystal's_site_A": [0.05, 0.14], "least_angle_between_its_closest_rows_of_metal_or_Si_atoms_and_those_of_the_crystal_below_deg": 18}, "upper TiSi2": {"crystal": "C54", "axes_of_its_indices_A": [4.8, 8.2, 8.5], "surface_cells": 3, "principal_strains_in_the_plane_percent": [-1.3, -1.4], "strain_along_the_normal_percent": 0.4, "least_angle_between_its_closest_rows_of_metal_or_Si_atoms_and_those_of_the_crystal_below_deg": 18}, "atoms_added_to_the_lower_and_the_upper_lead's_perfect_face": [0, 0]}, "resistance": {"by_method": {"r²SCAN": {"specific_resistance_fOhm_m2": 3.14, "conductance_per_fOhm_m2": 0.2007, "perfect_crystal's_ballistic_conductance_per_fOhm_m2": 0.544, "percent_of_channels_reflected": 63.1, "change_in_the_resistance_on_every_other_k_point_percent": -1.4}, "PBEsol": {"specific_resistance_fOhm_m2": 3.21, "conductance_per_fOhm_m2": 0.1977, "perfect_crystal's_ballistic_conductance_per_fOhm_m2": 0.543, "percent_of_channels_reflected": 63.6, "change_in_the_resistance_on_every_other_k_point_percent": -1.5}, "LAK": {"specific_resistance_fOhm_m2": 3.08, "conductance_per_fOhm_m2": 0.2035, "perfect_crystal's_ballistic_conductance_per_fOhm_m2": 0.546, "percent_of_channels_reflected": 62.7, "change_in_the_resistance_on_every_other_k_point_percent": -2.0}}, "range_across_methods_as_percent_of_their_mean": 4.2, "what_it_adds_to_a_via_of_10_by_10_nm_in_r²SCAN_ohm": 31.4}, "adhesion": {"TiN | upper TiSi2": {"work_of_adhesion_J_m2": {"r²SCAN": 3.87, "PBEsol": 4.02, "RPBE": 3.35}, "work_functions_of_the_parted_faces_in_r²SCAN_eV": {"lower half": 4.51, "upper half": 3.75}}}, "with_copper_for_comparison": {"Cu(111) | 7 atomic planes of Ti-terminated TiN(111) | Cu(111)": {"specific_resistance_fOhm_m2": {"r²SCAN": 3.88, "PBEsol": 3.66, "LAK": 4.08}, "work_of_adhesion_J_m2": {"r²SCAN": 3.7, "PBEsol": 3.89, "RPBE": 3.01}}}, "bonds_and_charges_in_r²SCAN": {"lower TiSi2 | TiN": {"spacing_of_the_two_first_layers_A": 2.27, "their_ranges_of_heights_A": [0.47, 0.17], "pairs_of_the_two_materials": {"Si-N": {"shortest_A": 3.31}, "Si-Ti": {"shortest_A": 2.47, "within_3.07_A": {"per_nm2": 22.7, "mean_A": 2.7}}, "Ti-N": {"shortest_A": 3.61}, "Ti-Ti": {"shortest_A": 2.67, "within_3.48_A": {"per_nm2": 10.5, "mean_A": 2.87}}}, "atoms_at_the_interface": {"lower TiSi2": {"Si": {"atoms": 6, "mean_bader_charge_e": -0.98}, "Ti": {"atoms": 3, "mean_bader_charge_e": 1.05}}, "TiN": {"Ti": {"atoms": 7, "mean_bader_charge_e": 1.35}}}}, "TiN | upper TiSi2": {"spacing_of_the_two_first_layers_A": 2.27, "their_ranges_of_heights_A": [0.17, 0.47], "pairs_of_the_two_materials": {"N-Si": {"shortest_A": 3.31}, "N-Ti": {"shortest_A": 3.61}, "Ti-Si": {"shortest_A": 2.47, "within_3.07_A": {"per_nm2": 22.7, "mean_A": 2.7}}, "Ti-Ti": {"shortest_A": 2.67, "within_3.48_A": {"per_nm2": 10.5, "mean_A": 2.87}}}, "atoms_at_the_interface": {"TiN": {"Ti": {"atoms": 7, "mean_bader_charge_e": 1.35}}, "upper TiSi2": {"Ti": {"atoms": 3, "mean_bader_charge_e": 1.05}, "Si": {"atoms": 6, "mean_bader_charge_e": -0.98}}}}, "the leads' deeper relaxed planes": {"lower TiSi2": {"Si": {"atoms": 12, "mean_bader_charge_e": -0.62}, "Ti": {"atoms": 6, "mean_bader_charge_e": 1.24}}, "upper TiSi2": {"Ti": {"atoms": 6, "mean_bader_charge_e": 1.24}, "Si": {"atoms": 12, "mean_bader_charge_e": -0.62}}}, "net_bader_charge_e_per_nm2": {"lower TiSi2": -4.8, "TiN": 9.7, "upper TiSi2": -4.8}}, "notes": ["r²SCAN found moments of up to 0.7 μB in the lower half, counting the slab's far faces.", "PBEsol found moments of up to 0.5 μB in the lower half, counting the slab's far faces.", "RPBE found moments of up to 0.6 μB in the lower half, counting the slab's far faces."], "structure": {"about": "The relaxed slab. Its first 18 atoms and its next 18 are perfect crystal, which the lower and the upper lead continue.", "cell_A": [[8.1245, 0.0, 0.0], [-4.0622, 7.0644, 0.0], [0.0, 0.0, 42.0]], "atoms_A": [["Si", 2.743, 4.71, 8.638], ["Si", -1.319, 2.355, 8.638], ["Si", 2.743, 0.0, 8.638], ["Si", 1.319, 2.355, 8.638], ["Si", 5.381, 0.0, 8.638], ["Si", 5.381, 4.71, 8.638], ["Ti", 0.0, 4.71, 8.638], ["Ti", 4.062, 2.355, 8.638], ["Ti", 0.0, 0.0, 8.638], ["Si", 3.35, 3.532, 6.5], ["Si", 7.412, 1.177, 6.5], ["Si", -0.712, 5.887, 6.5], ["Si", 0.712, 3.532, 6.5], ["Si", 4.774, 1.177, 6.5], ["Si", -3.35, 5.887, 6.5], ["Ti", 2.031, 5.887, 6.5], ["Ti", -2.031, 3.532, 6.5], ["Ti", 2.031, 1.177, 6.5], ["Ti", 1.919, 4.149, 33.244], ["Ti", -2.144, 6.504, 33.244], ["Ti", 5.981, 1.794, 33.244], ["Si", 3.238, 6.504, 33.244], ["Si", 3.238, 1.794, 33.244], ["Si", -0.825, 4.149, 33.244], ["Si", 0.6, 6.504, 33.244], ["Si", 0.6, 1.794, 33.244], ["Si", 4.662, 4.149, 33.244], ["Ti", 3.95, 5.326, 35.382], ["Ti", 3.95, 0.617, 35.382], ["Ti", -0.112, 2.972, 35.382], ["Si", 6.693, 0.617, 35.382], ["Si", 2.631, 2.972, 35.382], ["Si", -1.431, 5.326, 35.382], ["Si", 1.207, 5.326, 35.382], ["Si", 1.207, 0.617, 35.382], ["Si", 5.269, 2.972, 35.382], ["Si", -0.788, 6.099, 15.22], ["Si", 3.615, 3.646, 15.2], ["Si", 7.35, 0.954, 15.27], ["Si", -3.358, 5.898, 14.822], ["Si", 0.713, 3.567, 15.263], ["Si", 4.721, 1.156, 15.295], ["Ti", 1.899, 1.247, 15.041], ["Ti", 2.024, 5.794, 15.023], ["Ti", -1.903, 3.607, 15.01], ["Si", 2.767, 2.385, 12.977], ["Si", 2.741, 7.044, 12.931], ["Si", -1.313, 4.756, 12.895], ["Si", 1.338, 0.028, 12.859], ["Si", 1.294, 4.687, 12.932], ["Si", 5.378, 2.329, 12.973], ["Ti", -0.012, 2.347, 13.039], ["Ti", 4.069, 0.015, 12.982], ["Ti", 4.057, 4.675, 12.856], ["Si", 3.333, 1.181, 10.819], ["Si", 3.34, 5.896, 10.777], ["Si", -0.71, 3.52, 10.818], ["Si", 0.713, 1.21, 10.795], ["Si", 0.718, 5.891, 10.809], ["Si", 4.812, 3.504, 10.776], ["Ti", 2.043, 3.529, 10.789], ["Ti", 6.092, 1.174, 10.788], ["Ti", -2.031, 5.889, 10.762], ["Ti", -0.457, 4.871, 17.383], ["Ti", -3.399, 5.954, 17.295], ["Ti", 1.849, 7.017, 17.439], ["Ti", 3.042, 0.849, 17.46], ["Ti", 0.129, 1.941, 17.438], ["Ti", 5.241, 2.885, 17.39], ["Ti", 2.351, 3.923, 17.387], ["N", 0.11, 6.59, 18.541], ["N", 1.259, 0.548, 18.52], ["N", 6.474, 1.595, 18.545], ["N", 3.554, 2.579, 18.53], ["N", 0.671, 3.592, 18.571], ["N", -2.244, 4.588, 18.497], ["N", 2.998, 5.612, 18.512], ["Ti", 1.245, 5.274, 19.709], ["Ti", -1.661, 6.251, 19.687], ["Ti", 7.662, 0.222, 19.7], ["Ti", 4.732, 1.231, 19.764], ["Ti", 1.844, 2.244, 19.708], ["Ti", -1.074, 3.239, 19.711], ["Ti", 4.138, 4.276, 19.69], ["N", 1.841, 6.958, 20.939], ["N", 2.992, 0.896, 20.94], ["N", 0.08, 1.897, 20.942], ["N", 5.306, 2.923, 20.951], ["N", 2.42, 3.922, 20.941], ["N", -0.499, 4.934, 20.94], ["N", -3.385, 5.933, 20.93], ["Ti", 2.994, 5.617, 22.17], ["Ti", 0.077, 6.612, 22.173], ["Ti", 1.252, 0.56, 22.117], ["Ti", 6.446, 1.569, 22.181], ["Ti", 3.582, 2.605, 22.194], ["Ti", 0.676, 3.582, 22.172], ["Ti", -2.218, 4.58, 22.191], ["N", 7.633, 0.196, 23.336], ["N", 4.724, 1.243, 23.361], ["N", 1.811, 2.266, 23.34], ["N", -1.077, 3.243, 23.369], ["N", 4.165, 4.267, 23.384], ["N", 1.249, 5.264, 23.31], ["N", -1.633, 6.277, 23.351], ["Ti", -3.32, 5.971, 24.491], ["Ti", 1.792, 6.915, 24.443], ["Ti", 2.941, 0.942, 24.42], ["Ti", 0.071, 1.838, 24.442], ["Ti", 5.32, 2.9, 24.586], ["Ti", 2.377, 3.985, 24.498], ["Ti", -0.43, 4.933, 24.494], ["Ti", 4.083, 0.545, 26.839], ["Ti", -0.103, 3.064, 26.858], ["Ti", 3.824, 5.251, 26.871], ["Si", 2.708, 2.758, 26.662], ["Si", -1.693, 5.214, 26.683], ["Si", 6.756, 0.841, 26.61], ["Si", 1.262, 0.636, 26.587], ["Si", 5.279, 2.961, 27.059], ["Si", 1.208, 5.29, 26.618], ["Ti", 1.913, 1.779, 28.9], ["Ti", -2.137, 4.183, 29.026], ["Ti", 1.932, 6.511, 28.842], ["Si", 3.233, 4.103, 28.986], ["Si", -0.847, 6.473, 28.904], ["Si", -0.821, 1.814, 28.951], ["Si", 0.625, 4.171, 28.949], ["Si", -3.459, 6.529, 28.908], ["Si", 4.643, 1.765, 29.022], ["Ti", 3.951, 2.968, 31.119], ["Ti", -0.124, 5.329, 31.093], ["Ti", -0.11, 0.62, 31.093], ["Si", 2.63, 5.339, 31.064], ["Si", 2.649, 0.613, 31.063], ["Si", -1.421, 2.962, 31.105], ["Si", 1.202, 2.967, 31.073], ["Si", -2.892, 5.354, 31.106], ["Si", 5.269, 0.583, 31.087]]}, "run_times": ["r²SCAN relaxation of a bulk crystal, in our DFT code, 2 runs (2 to 6 atoms): 5 to 27 s each on 8 vCPUs (AMD EPYC).", "r²SCAN relaxation of the bulk crystals on their common plane lattice, in our DFT code (2 atoms): 125 s on 8 vCPUs (AMD EPYC).", "search for the stack's forms with the learned potentials PET-MAD-XS and PET-MAD, 2 runs (139 atoms): 593 to 1,429 s each on 16 vCPUs (AMD EPYC).", "r²SCAN relaxation of the stack, in our DFT code, 4 runs (139 atoms): 20 to 28 s each on one H200.", "r²SCAN single point, in our DFT code, 4 runs (45 to 139 atoms): 20 to 118 s each on one H200.", "r²SCAN relaxation of one of the parted halves, in our DFT code, 3 runs (45 to 94 atoms): 11 to 21 s each on one H200.", "PBEsol relaxation of a bulk crystal, in our DFT code (6 atoms): 28 s on 16 vCPUs (AMD EPYC).", "PBEsol single point, in our DFT code, 3 runs (45 to 139 atoms): 14 to 28 s each on one H200.", "RPBE relaxation of a bulk crystal, in our DFT code (6 atoms): 38 s on 16 vCPUs (AMD EPYC).", "RPBE single point, in our DFT code, 3 runs (45 to 139 atoms): 16 to 39 s each on one H200.", "r²SCAN transmission in our DFT code (238 atoms): 85 s on one H200.", "PBEsol transmission in our DFT code (238 atoms): 83 s on one H200.", "LAK transmission in our DFT code (238 atoms): 97 s on one H200."]}